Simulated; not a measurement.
{"formula": "AgNi2O4", "space_group": "R-3m", "property": "magnetic ordering temperature, exchange couplings and magnons", "method": {"name": "r²SCAN linear response, with a classical Monte Carlo", "program": "The DFT code and UppASD 6.0.2"}, "notes": ["The spins are turned slightly, with all the electrons free to relax, and the energy is mapped on E = −Σ J e·e over pairs of unit vectors, so a positive J favours parallel spins.", "The response leaves out the U with which the crystal was relaxed.", "The Curie–Weiss temperature is much rougher than an ordering temperature, and can have the wrong sign where couplings compete.", "A coupling's neighbours are the number of such pairs that an atom of its first site has, on average.", "An element's sites are numbered as they come in the structure.", "The remaining notes are on the crystal's structure and ground state.", "r²SCAN+U can choose the wrong magnetic order, or give one to a crystal that really has none.", "With a U, an order of the d orbitals can distort a crystal far more than it really does."], "caution": "Some of these results are doubtful; see the notes after them.", "structure": {"cell": {"a": 6.025, "c": 14.41}, "sites": [["Ag", "6c", 0, 0, 0.3766], ["Ni", "3a", 0, 0, 0], ["Ni", "9d", 0.5, 0, 0.5], ["O", "6c", 0, 0, 0.2287], ["O", "18h", 0.1382, 0.8618, 0.0847]], "relaxed_in": "r²SCAN+U (U = 2.4 eV on Ni)", "starting_structure": "a calculated one from the Open Quantum Materials Database"}, "values": {"curie_temperature_K": 208, "mean_field_temperature_K": 238, "curie_weiss_temperature_K": 238, "model_keeps_the_order": true, "magnon_bandwidth_meV": 266, "spin_wave_stiffness_meV_Å2": 1090, "exchange_stiffness_pJ_per_m": 5.8, "mean_spins_with_what_they_induce_μB": {"Ni2": 0.67}, "chief_couplings": [{"pair": "Ni2–Ni2", "distance_Å": 3.01, "neighbours": 4, "J_meV": -0.37}, {"pair": "Ni2–Ni2", "distance_Å": 5.11, "neighbours": 4, "J_meV": 0.85}, {"pair": "Ni2–Ni2", "distance_Å": 5.22, "neighbours": 4, "J_meV": 0.07}, {"pair": "Ni2–Ni2", "distance_Å": 5.93, "neighbours": 6, "J_meV": 4.56}, {"pair": "Ni2–Ni2", "distance_Å": 6.02, "neighbours": 2, "J_meV": 6.48}, {"pair": "Ni2–Ni2", "distance_Å": 6.02, "neighbours": 4, "J_meV": 1.96}, {"pair": "Ni2–Ni2", "distance_Å": 6.65, "neighbours": 8, "J_meV": 1.56}]}, "ground_state": {"method": "r²SCAN+U", "program": "dft", "energy_above_hull_meV_per_atom": 90, "magnetic_order": "ferrimagnetic"}, "notes_on_the_results": {"notes": ["An oxide or a halide without a gap is often a false metal, whose couplings can be far from the real crystal's.", "In this calculation it is a metal. The moments on Ag (0.20 μB) and O1 (0.15 μB) count as induced, and not as spins. Induced moments are by Hirshfeld's partitioning.", "All of one atom's couplings add up to: Ni2 +61.5 meV. The model fades them out between 12 and 24 Å, and each sum is of the faded ones, though the chief couplings are given whole.", "In the model this order is stable against every small turn, so no spiral, canting or other order lies lower.", "Moments this small change their size as they turn, which the model leaves out, so the temperatures may be wrong by a factor of two or more.", "The magnons are from linear spin-wave theory without anisotropy. Their stiffness is the geometric mean of three principal values that run from 980 to 1400 meV Å². The higher magnons would be broadened by the electrons' spin flips. The model holds these small moments at a fixed size, so its magnons may be far off.", "The response is on a k-mesh of 729 points, with a smearing of 0.1 eV.", "A metal's distant couplings converge slowly. In our test on 142 metals of up to 16 atoms, by the force theorem, a k-mesh 1.5 times as fine, with the couplings faded out by 36 Å, changed the mean-field temperature by a median 1%. It changed those stiffnesses and magnon speeds that we would give as values by a median 3%, and one in ten by over 14%, and it reversed the order's stability against small turns in 9 of the metals.", "The remaining notes are on the crystal's structure and ground state.", "The crystal's relaxation began in space group Fd-3m with 14 atoms in the primitive cell, and didn't keep that symmetry.", "Another structure of this formula, one from our own calculations in space group P2/m, lies 38 meV per atom below the crystal.", "The crystal comes out as a metal with its U, which suits insulators: a U favours moments, and an order of charges or orbitals that would open a gap can be missed."]}, "run_times": {"this_property": ["r²SCAN single point (14 atoms, 98 k-points, spin-polarised, light settings): 29 s on 4 vCPUs (AMD EPYC).", "r²SCAN single point with exchange couplings (14 atoms, 9×9×9 k-mesh, spin-polarised): 4.8 min on 8 vCPUs (Intel Xeon).", "UppASD, classical Heisenberg Monte Carlo temperature scan with the model's ground state and spin waves (3 spins and 1,725 couplings per cell, supercells of some thousands of spins): 5.9 min on 2 vCPUs (AMD EPYC).", "Together these used 52 vCPU-minutes."]}}